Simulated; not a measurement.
{"formula": "ScPdAgAu", "space_group": "I-4m2", "property": "Bader charges", "method": {"name": "r²SCAN, with Bader's analysis of the density", "program": "our DFT code", "known_error": "In our tests on over 100 crystals, our DFT code's and VASP's mean charges of an element differed by 0.01 e in the median, and by about 0.3 e at most, in perchlorates, where our DFT code's match a calculation with all the electrons."}, "notes": ["A Bader charge is not an oxidation state: in a salt it's usually smaller, and in an alloy it also counts how the atoms share the space.", "Our own script averages the atoms' charges, and gives any maximum of the density on a bond between two like atoms of a non-metal or metalloid to those atoms.", "Electrons between the atoms, as in an electride, count as an atom's unless the density has a maximum there.", "The values leave out spin–orbit coupling."], "values": {"mean_charges_e": {"Sc": 1.66, "Pd": -0.55, "Ag": -0.27, "Au": -0.84}, "mean_basin_volumes_Å3": {"Sc": 10.3, "Pd": 18.6, "Ag": 17.6, "Au": 21.4}}, "structure": {"cell": {"a": 4.072, "c": 8.201}, "sites": [["Sc", "2a", 0, 0, 0], ["Pd", "2c", 0, 0.5, 0.25], ["Ag", "2b", 0, 0, 0.5], ["Au", "2d", 0, 0.5, 0.75]], "relaxed_in": "r²SCAN", "starting_structure": "a calculated one from the Alexandria database"}, "ground_state": {"method": "r²SCAN", "program": "our DFT code", "energy_above_hull_meV_per_atom": 62, "magnetic_order": "none"}, "run_times": {"this_property": ["Our DFT code, r²SCAN single point with Bader charges (4 atoms, 3,200 k-points): 52 s on 4 vCPUs (Intel Xeon)."]}}